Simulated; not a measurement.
{"material": "amorphous Ti₀.₆Sn₀.₄O₂ on GaN", "family": "amorphous insulators on GaN and silicon carbide", "design": {"channel": "GaN", "host": "Ti", "guest": "Sn", "share": 0.4, "nitrogen": 0}, "what": "one cell of amorphous Ti₀.₆Sn₀.₄O₂", "formula": "Sn14Ti21O70", "method": "Quenched from the melt with the learned potential PET-MAD, which also gave the vibrations, and relaxed with its cell in r²SCAN (our DFT code). The gap with vibrations is from one snapshot, so its difference from the gap at rest is noisy. A gap is at Γ. It passes over one filled level for every 20 anions, and up to as many empty ones that are spread over fewer than ten atoms. The optical permittivity is from r²SCAN in VASP.", "check_against_measurements": {"summary": "Barriers for holes were compared with 18 photoemission values from three groups, mostly of simple oxides on GaN. A change of insulator within one group's values was 0.63 eV off, against 1.03 eV for predicting no change, but among the metal oxides alone it was hardly better than predicting no change. Barriers for electrons failed the same check (1.6 eV off, no better than no change), and oxynitrides, the interface's own dipole and the other properties are unchecked.", "properties": {"barrier for holes": {"bar": "missed, with an error in a change of 0.63 eV, where 0.5 was allowed and predicting no change gives 1.03", "least_change_taken_as_resolved": "0.65 eV"}}, "failed": {"barrier for electrons": "an error in a change of 1.63 eV, against a bar of 0.50 and 1.60 for predicting no change"}}, "known_limit": "Against 12 measured cases on GaN and SiC, ten of this method's conduction edges were within about 0.8 eV, as often high as low. MgO's was about 3 eV too low, and that of an oxide of Al and Ti 1.5 eV too high. So a change in the barrier for electrons between insulators was no better than predicting none.", "caveats": ["By our own rule, a cell is partly crystallised if its cations' strongest Bragg peak is over half a perfect crystal's. Glassy ones have 0.15 to 0.4 of it, and some lie between.", "The hybrid's gaps of these glasses can miss those of real films by about 2 eV either way. Silica's is 9.9 eV against a measured 8.9 (Afanas'ev and Stesmans, 2000), and MgO's barriers on GaN are 2.3 eV for holes and 0.1 for electrons, against a measured 1.2 and 2.8 (Supardan and colleagues, 2019)."], "quench_ps": 14.1, "partly_crystallised": false, "density_g_cm3": 4.217, "optical_permittivity_zz": 3.997, "gap_ev": {"r2scan": 3.102, "hse06": 4.166, "dielectric_dependent_pbe0": 4.92, "dielectric_dependent_pbe0_with_vibrations": 4.528}, "cations": {"Sn": {"anions_around": 5.714, "median_bond_angstrom": 2.059}, "Ti": {"anions_around": 5.286, "median_bond_angstrom": 1.916}}, "largest_force_left_ev_angstrom": 0.045, "structure_from_learned_potential": {"lattice_angstrom": [[11.524, 0.0, 0.0], [0.0, 11.524, 0.0], [0.0, 0.0, 11.524]], "sites_fractional": [["Ti", 0.4762, 0.2141, 0.4201], ["O", 0.9277, 0.2413, 0.091], ["Ti", 0.3259, 0.85, 0.8095], ["Ti", 0.605, 0.0351, 0.602], ["Sn", 0.7941, 0.6675, 0.9894], ["O", 0.4634, 0.529, 0.0392], ["O", 0.9665, 0.5924, 0.4048], ["Ti", 0.3114, 0.5969, 0.8139], ["Ti", 0.9424, 0.1964, 0.9092], ["O", 0.9324, 0.5595, 0.9947], ["Ti", 0.375, 0.1135, 0.7213], ["O", 0.4412, 0.7365, 0.1824], ["O", 0.5117, 0.4619, 0.2365], ["O", 0.8098, 0.7799, 0.3548], ["O", 0.5315, 0.0823, 0.7336], ["O", 0.7219, 0.5102, 0.0421], ["O", 0.026, 0.9781, 0.7073], ["Sn", 0.0633, 0.813, 0.6777], ["O", 0.7335, 0.1133, 0.5626], ["O", 0.8425, 0.1555, 0.3073], ["O", 0.1174, 0.9785, 0.0085], ["Ti", 0.5818, 0.2028, 0.1818], ["O", 0.8847, 0.9603, 0.4732], ["Sn", 0.2686, 0.132, 0.2754], ["Sn", 0.1508, 0.2864, 0.0891], ["O", 0.2398, 0.0851, 0.5773], ["Ti", 0.237, 0.3112, 0.5503], ["O", 0.8931, 0.787, 0.9073], ["O", 0.8103, 0.6688, 0.1803], ["O", 0.6994, 0.4632, 0.392], ["O", 0.3835, 0.1999, 0.8658], ["O", 0.1812, 0.575, 0.8934], ["O", 0.2821, 0.3666, 0.0103], ["O", 0.1309, 0.2297, 0.2494], ["Sn", 0.8625, 0.6139, 0.6784], ["O", 0.6918, 0.7918, 0.0537], ["O", 0.8449, 0.2999, 0.4773], ["Ti", 0.7708, 0.3238, 0.3392], ["Sn", 0.8039, 0.6013, 0.3447], ["O", 0.2703, 0.9866, 0.362], ["O", 0.6679, 0.0871, 0.1252], ["O", 0.2714, 0.1396, 0.0947], ["Sn", 0.7229, 0.4159, 0.8171], ["Sn", 0.9793, 0.8819, 0.0177], ["O", 0.3662, 0.9345, 0.6752], ["Ti", 0.2334, 0.0622, 0.956], ["O", 0.2081, 0.6307, 0.4449], ["O", 0.8873, 0.7908, 0.6662], ["Sn", 0.9647, 0.3128, 0.6112], ["O", 0.1683, 0.8519, 0.5442], ["O", 0.0576, 0.4303, 0.1006], ["O", 0.9382, 0.2018, 0.7532], ["O", 0.8725, 0.9274, 0.1594], ["Ti", 0.1088, 0.1019, 0.6697], ["Ti", 0.3924, 0.5852, 0.177], ["O", 0.8645, 0.4351, 0.2582], ["O", 0.493, 0.286, 0.0775], ["O", 0.4876, 0.0782, 0.5002], ["O", 0.5026, 0.3661, 0.4708], ["O", 0.2186, 0.0826, 0.792], ["Ti", 0.2922, 0.9353, 0.511], ["O", 0.8754, 0.4396, 0.6955], ["O", 0.344, 0.9522, 0.926], ["O", 0.8932, 0.0545, 0.9711], ["Ti", 0.583, 0.4333, 0.0797], ["Sn", 0.8381, 0.0998, 0.1406], ["O", 0.1736, 0.8095, 0.8083], ["O", 0.4915, 0.5711, 0.5506], ["O", 0.0031, 0.1533, 0.5367], ["O", 0.8386, 0.3343, 0.92], ["O", 0.5861, 0.3795, 0.918], ["Ti", 0.5017, 0.7672, 0.3224], ["O", 0.6172, 0.6564, 0.349], ["Sn", 0.1031, 0.5949, 0.0463], ["Sn", 0.468, 0.4166, 0.6405], ["O", 0.6325, 0.3855, 0.6779], ["Sn", 0.8742, 0.413, 0.085], ["O", 0.382, 0.2539, 0.6375], ["Ti", 0.4115, 0.336, 0.9325], ["O", 0.3076, 0.2447, 0.414], ["O", 0.0637, 0.7528, 0.0938], ["O", 0.4004, 0.8035, 0.4614], ["Ti", 0.8636, 0.1106, 0.4666], ["O", 0.7001, 0.3196, 0.1631], ["O", 0.3026, 0.6637, 0.6672], ["Ti", 0.351, 0.6531, 0.5142], ["O", 0.2996, 0.4485, 0.5716], ["O", 0.0978, 0.2078, 0.9421], ["O", 0.1347, 0.2737, 0.6726], ["O", 0.772, 0.6447, 0.535], ["O", 0.3957, 0.4543, 0.8004], ["O", 0.4047, 0.6049, 0.3526], ["O", 0.2431, 0.5796, 0.1495], ["Sn", 0.7898, 0.8233, 0.5188], ["O", 0.3932, 0.7175, 0.8683], ["O", 0.0392, 0.6314, 0.6415], ["Ti", 0.5387, 0.5109, 0.3898], ["O", 0.4443, 0.1529, 0.2685], ["O", 0.0841, 0.3991, 0.5063], ["O", 0.6094, 0.8734, 0.2779], ["Ti", 0.0828, 0.5607, 0.4945], ["O", 0.7579, 0.5935, 0.8199], ["O", 0.6455, 0.8842, 0.5837], ["Ti", 0.7427, 0.8228, 0.1995], ["O", 0.6249, 0.2332, 0.345]]}, "structure_after_r2scan": {"lattice_angstrom": [[11.246, 0.042, 0.275], [0.042, 11.996, 0.275], [0.275, 0.275, 11.067]], "sites_fractional": [["Ti", 0.4648, 0.2225, 0.4356], ["O", 0.931, 0.2451, 0.0922], ["Ti", 0.3246, 0.8585, 0.8316], ["Ti", 0.6026, 0.029, 0.6105], ["Sn", 0.8076, 0.6617, 0.9679], ["O", 0.4499, 0.5414, 0.017], ["O", 0.9543, 0.5848, 0.46], ["Ti", 0.3514, 0.5987, 0.8524], ["Ti", 0.9422, 0.213, 0.8996], ["O", 0.9437, 0.5544, 0.9854], ["Ti", 0.3739, 0.1091, 0.7096], ["O", 0.4337, 0.7419, 0.1703], ["O", 0.5059, 0.4762, 0.2261], ["O", 0.8258, 0.7795, 0.3394], ["O", 0.5258, 0.0758, 0.7493], ["O", 0.7183, 0.519, 0.0373], ["O", 0.0191, 0.9721, 0.7123], ["Sn", 0.0466, 0.8056, 0.7157], ["O", 0.7307, 0.1055, 0.5613], ["O", 0.8421, 0.1271, 0.297], ["O", 0.1061, 0.9961, 0.0269], ["Ti", 0.5845, 0.2113, 0.1871], ["O", 0.8899, 0.9564, 0.4697], ["Sn", 0.2663, 0.1239, 0.2863], ["Sn", 0.1301, 0.2739, 0.0991], ["O", 0.2384, 0.0681, 0.5715], ["Ti", 0.231, 0.3258, 0.5427], ["O", 0.9327, 0.7786, 0.8851], ["O", 0.8248, 0.6699, 0.1662], ["O", 0.6946, 0.4702, 0.4092], ["O", 0.3703, 0.1975, 0.8657], ["O", 0.2069, 0.5842, 0.9126], ["O", 0.2709, 0.3596, 0.0195], ["O", 0.1146, 0.2045, 0.2641], ["Sn", 0.8685, 0.6064, 0.6408], ["O", 0.7077, 0.7857, 0.0253], ["O", 0.8437, 0.2874, 0.4607], ["Ti", 0.7545, 0.3442, 0.3425], ["Sn", 0.8085, 0.6077, 0.3452], ["O", 0.2745, 0.9751, 0.3637], ["O", 0.6688, 0.103, 0.123], ["O", 0.2733, 0.1413, 0.1016], ["Sn", 0.7277, 0.419, 0.7975], ["Sn", 0.0257, 0.8573, 0.0058], ["O", 0.3716, 0.9315, 0.6833], ["Ti", 0.2334, 0.0749, 0.9601], ["O", 0.2024, 0.6498, 0.4587], ["O", 0.8889, 0.7764, 0.6443], ["Sn", 0.9613, 0.3055, 0.5886], ["O", 0.1759, 0.8385, 0.5805], ["O", 0.0523, 0.4227, 0.115], ["O", 0.9263, 0.2088, 0.739], ["O", 0.8815, 0.9194, 0.1257], ["Ti", 0.1019, 0.092, 0.6623], ["Ti", 0.3898, 0.5941, 0.1742], ["O", 0.8586, 0.4544, 0.2591], ["O", 0.4906, 0.2959, 0.0844], ["O", 0.4758, 0.0857, 0.5238], ["O", 0.4806, 0.3782, 0.4588], ["O", 0.2175, 0.0773, 0.7885], ["Ti", 0.2946, 0.9225, 0.5227], ["O", 0.8727, 0.4359, 0.6673], ["O", 0.3408, 0.9592, 0.9427], ["O", 0.874, 0.0853, 0.9485], ["Ti", 0.5755, 0.4445, 0.0656], ["Sn", 0.8459, 0.089, 0.127], ["O", 0.1606, 0.8251, 0.8512], ["O", 0.4918, 0.568, 0.5521], ["O", 0.0076, 0.1487, 0.5246], ["O", 0.8427, 0.3481, 0.9128], ["O", 0.5878, 0.385, 0.9117], ["Ti", 0.5022, 0.7677, 0.31], ["O", 0.6201, 0.655, 0.3265], ["Sn", 0.1047, 0.5787, 0.0626], ["Sn", 0.4609, 0.4159, 0.6391], ["O", 0.6291, 0.3785, 0.6662], ["Sn", 0.8676, 0.4126, 0.0827], ["O", 0.3823, 0.2576, 0.623], ["Ti", 0.401, 0.324, 0.9357], ["O", 0.2966, 0.2484, 0.4096], ["O", 0.0776, 0.7332, 0.1085], ["O", 0.4081, 0.7991, 0.4652], ["Ti", 0.8669, 0.1007, 0.457], ["O", 0.7035, 0.3331, 0.1635], ["O", 0.3246, 0.658, 0.6931], ["Ti", 0.3513, 0.6582, 0.5303], ["O", 0.2773, 0.4658, 0.5762], ["O", 0.1035, 0.2096, 0.9365], ["O", 0.135, 0.2624, 0.6606], ["O", 0.7443, 0.6562, 0.5269], ["O", 0.3939, 0.4455, 0.8052], ["O", 0.4025, 0.615, 0.3543], ["O", 0.2387, 0.565, 0.1754], ["Sn", 0.7861, 0.8259, 0.5057], ["O", 0.4049, 0.7374, 0.8864], ["O", 0.0494, 0.6243, 0.6728], ["Ti", 0.5326, 0.5208, 0.385], ["O", 0.4468, 0.1531, 0.2833], ["O", 0.085, 0.3997, 0.4904], ["O", 0.6176, 0.8663, 0.2604], ["Ti", 0.1026, 0.5561, 0.5268], ["O", 0.7677, 0.5887, 0.8022], ["O", 0.6392, 0.886, 0.5787], ["Ti", 0.756, 0.8166, 0.1769], ["O", 0.6199, 0.2436, 0.3549]]}, "run_times": ["r²SCAN and HSE06 on the channel's crystal in our DFT code (4 atoms): 11 s on 16 vCPUs (Intel Xeon).", "melt, quench and vibrations of the glass with PET-MAD, 6 runs (105 atoms): 1,969 to 2,118 s each on 4 vCPUs (AMD EPYC).", "r²SCAN relaxation of the glass in our DFT code, 6 runs (105 atoms): 303 to 502 s each on 16 vCPUs (Intel Xeon).", "levels of the glass in our DFT code, once with HSE06 and twice with dielectric-dependent PBE0, 6 runs (105 atoms): 465 to 864 s each on 16 vCPUs (Intel Xeon).", "melt and quench of the insulator on the channel with PET-MAD, 10 runs (288 atoms): 714 to 1,967 s each on 16 vCPUs (AMD EPYC, Intel Xeon).", "r²SCAN relaxation of the stack in our DFT code, 10 runs (378 atoms): 444 to 991 s each on 16 vCPUs (Intel Xeon)."]}